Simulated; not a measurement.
{"formula": "Sr2MgPt4Sn3", "space_group": "P-4m2", "property": "Bader charges", "method": {"name": "r²SCAN, with Bader's analysis of the density", "program": "our DFT code", "known_error": "In our tests on over 100 crystals, our DFT code's and VASP's mean charges of an element differed by 0.01 e in the median, and by about 0.3 e at most, in perchlorates, where our DFT code's match a calculation with all the electrons."}, "notes": ["Sites are numbered by element in the order of the structure's list, and are given only where an element's atoms differ by 0.05 e or more.", "A Bader charge is not an oxidation state: in a salt it's usually smaller, and in an alloy it also counts how the atoms share the space.", "Our own script averages the atoms' charges, and gives any maximum of the density on a bond between two like atoms of a non-metal or metalloid to those atoms.", "Electrons between the atoms, as in an electride, count as an atom's unless the density has a maximum there.", "The values leave out spin–orbit coupling."], "structure": {"cell": {"a": 4.592, "c": 10.83}, "sites": [["Sr", "2g", 0, 0.5, 0.2566], ["Mg", "1a", 0, 0, 0], ["Pt", "1c", 0.5, 0.5, 0.5], ["Pt", "1d", 0, 0, 0.5], ["Pt", "2g", 0, 0.5, 0.8699], ["Sn", "1b", 0.5, 0.5, 0], ["Sn", "2g", 0, 0.5, 0.6262]], "relaxed_in": "r²SCAN", "starting_structure": "a calculated one from the Alexandria database"}, "values": {"mean_charges_e": {"Sr": 1.45, "Mg": 1.54, "Pt": -1.45, "Sn": 0.46}, "charges_of_unlike_sites_e": {"Pt1": -1.05, "Pt2": -1.06, "Pt3": -1.85, "Sn1": 0.29, "Sn2": 0.54}, "mean_basin_volumes_Å3": {"Sr": 19.2, "Mg": 6.8, "Pt": 29.6, "Sn": 21.6}}, "ground_state": {"method": "r²SCAN", "program": "our DFT code", "energy_above_hull_meV_per_atom": 26, "magnetic_order": "none"}, "run_times": {"this_property": ["Our DFT code, r²SCAN single point with Bader charges (10 atoms, 384 k-points): 50 s on 4 vCPUs (AMD EPYC)."]}}